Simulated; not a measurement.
{"material": "amorphous La₅₄Al₄₆ oxynitride with 28% N", "family": "amorphous high-κ oxides", "design": {"base": "Al", "second": "La", "second_percent": 54, "third": null, "third_percent": 0, "fourth": null, "fourth_percent": 0, "nitrogen": 28}, "nominal_atomic_percent": {"Al": 19.86, "La": 23.32, "N": 15.91, "O": 40.91}, "method": "One cell of this glass, which learned potentials quenched from the melt and DFT then relaxed. One cell's values scatter about the glass's. Springs kept the hot anions from pairing. So fast a quench leaves more disorder than a real glass has, and the composition may really crystallise or unmix. VASP then calculated the cells in r²SCAN+rVV10 at one k-point, without spin. A cell counts as relaxed if no force is over 0.15 eV/Å. A learned potential proposes how the ions follow a strain or a field, and directions in which it slides are pinned. That can leave one cell's modulus a fifth too high. The moduli are Voigt's averages, an upper bound. Neighbours are counted within 1.32 times the cation's usual distance to its three nearest anions, and their means are over the cations. The mean bond length averages each kind of bond's median. The formation energy is from the elements' crystals and molecules, whose runs had their own cutoff and k-meshes, with no correction. The electrons' responses are plain r²SCAN's. The spectrum is of independent electrons on a finer mesh, with the empty bands raised by HSE06's shift. Tauc's line is fitted where α is 30,000 to 200,000 per cm, and no gap is given where it ends well below the cells' lowest transitions. The index is at 633 nm, from ε∞ in a finite field, with that spectrum's dispersion.", "check_against_measurements": {"summary": "Against measurements on dense films and bulk glasses of oxides and oxynitrides, this method's mean error, and its root-mean-square error in a change, were: density 1% low and 5% (45 cases); Young's modulus 18% low and 21% (29 cases); index 1% high and 3% (34 cases); dielectric constant κ 3% low and 37% (76 cases); Tauc gap 13% low and 23% (31 cases, and 1 with no value). Over amorphous materials of all sorts, they were 1% high and 2% for 50 bond lengths, and 1% high and 13% for 53 coordination numbers. No formation energy or thermal conductivity was compared.", "properties": {"density": {"bar": "met", "least_change_taken_as_resolved": "12%"}, "Young's modulus": {"bar": "missed, with an error in a change of 21% (23% among films), against a bar of 11% and 64% for predicting no change", "least_change_taken_as_resolved": "26%"}, "refractive index": {"bar": "missed, with an error in a change of 4.1% among films, against a bar of 3.5% and 19% for predicting no change", "least_change_taken_as_resolved": "7%"}, "dielectric constant κ": {"bar": "missed, with an error in a change of 37% (45% among films), against a bar of 15% and 90% for predicting no change", "least_change_taken_as_resolved": "57%"}, "Tauc gap": {"bar": "missed, with an error in a change of 23%, against a bar of 9% and 39% for predicting no change", "least_change_taken_as_resolved": "26%"}, "mean bond length": {"bar": "missed, with an error in a change of 2.7% among films, against a bar of 2% and 22% for predicting no change", "least_change_taken_as_resolved": "4%"}, "mean coordination number": {"bar": "missed, with an error in a change of 13% (15% among films), against a bar of 10% and 69% for predicting no change", "least_change_taken_as_resolved": "17%"}}}, "known_limit": "In the comparison with measurements, five of nine films with much La or Zr had a calculated κ of 1.6 to 1.8 times the measured one, though two of LaLuO₃ had a third too little. So a rise in κ that comes from adding either may not be real.", "atoms_in_the_cell": {"Al": 20, "La": 24, "N": 16, "O": 42}, "density_g_per_cm3": 5.106, "youngs_modulus_gpa": 85.858, "mean_coordination": 5.25, "mean_bond_length_angstrom": 2.271, "formation_energy_ev_per_atom": -2.903, "static_dielectric_constant": 21.158, "refractive_index": 2.076, "tauc_gap_ev": 3.611, "bulk_modulus_gpa": 95.536, "shear_modulus_gpa": 31.794, "electronic_dielectric_constant": 4.132, "hse06_gap_between_levels_at_gamma_ev": 3.387, "failures": [], "structure_from_the_learned_potential": {"cubic_cell_side_angstrom": 11.578, "positions_angstrom": {"Al": [[7.127, 10.602, 1.348], [2.992, 7.457, 10.88], [2.859, 10.167, 0.442], [3.152, 4.739, 1.343], [4.206, 11.333, 2.72], [6.469, 6.981, 5.278], [0.455, 1.191, 5.969], [5.38, 9.698, 10.287], [10.24, 11.575, 0.916], [0.331, 9.131, 10.471], [8.794, 7.098, 7.135], [0.011, 3.108, 7.697], [10.501, 3.786, 4.564], [8.198, 5.087, 5.712], [3.719, 1.109, 5.459], [8.976, 4.301, 8.767], [10.177, 10.998, 4.15], [6.801, 9.173, 7.47], [5.396, 0.237, 8.02], [2.763, 1.718, 8.196]], "La": [[11.194, 7.757, 5.026], [2.979, 4.336, 9.885], [4.767, 6.926, 8.198], [1.149, 1.657, 2.172], [6.738, 10.663, 4.682], [5.695, 3.253, 7.498], [1.901, 10.386, 7.025], [3.408, 7.568, 4.642], [10.422, 3.815, 11.529], [0.545, 9.206, 2.001], [0.702, 6.752, 8.198], [0.623, 5.561, 2.497], [4.33, 1.389, 0.011], [9.905, 9.99, 7.917], [8.354, 2.106, 2.357], [6.64, 4.605, 11.531], [8.62, 7.666, 10.619], [8.79, 1.376, 6.457], [5.264, 7.992, 1.472], [8.56, 7.486, 2.798], [0.496, 0.708, 10.107], [7.992, 1.178, 10.192], [5.255, 4.274, 3.772], [2.295, 4.087, 5.695]], "N": [[2.966, 4.865, 3.185], [11.238, 11.073, 5.77], [3.704, 0.467, 7.247], [0.993, 1.484, 7.771], [5.823, 10.165, 8.627], [8.359, 6.896, 5.257], [8.274, 3.003, 0.007], [2.675, 6.597, 9.326], [3.535, 9.702, 2.122], [7.843, 7.949, 8.412], [11.018, 2.725, 5.948], [1.803, 8.737, 11.45], [5.666, 8.322, 6.19], [8.632, 0.433, 4.274], [8.458, 0.101, 0.86], [10.967, 1.622, 0.356]], "O": [[5.842, 0.061, 2.012], [7.926, 3.012, 8.256], [4.127, 10.734, 10.943], [11.077, 11.424, 2.572], [7.14, 9.307, 2.615], [3.445, 6.372, 0.663], [8.707, 3.76, 4.746], [3.564, 5.934, 6.172], [10.858, 7.864, 9.89], [0.679, 10.049, 8.96], [1.013, 4.558, 7.702], [7.332, 6.741, 0.873], [6.426, 5.18, 5.907], [8.026, 10.196, 6.607], [6.642, 9.565, 11.544], [4.671, 8.076, 10.546], [1.375, 7.638, 3.49], [5.279, 4.916, 9.263], [10.802, 3.435, 2.829], [5.633, 1.447, 9.388], [1.533, 4.181, 0.706], [9.026, 5.309, 7.297], [1.666, 8.21, 6.329], [11.372, 5.356, 4.726], [1.968, 1.36, 5.01], [9.663, 0.479, 8.727], [10.896, 10.19, 11.519], [4.384, 2.749, 5.32], [4.288, 3.769, 0.371], [4.416, 11.401, 4.479], [2.65, 1.865, 9.977], [5.674, 6.8, 3.681], [10.614, 7.178, 1.751], [3.429, 1.277, 2.212], [3.382, 3.315, 7.807], [10.543, 3.481, 9.095], [1.785, 11.578, 0.51], [8.763, 5.388, 10.14], [6.643, 3.652, 2.191], [10.403, 7.802, 7.12], [6.457, 0.964, 6.729], [10.068, 9.252, 3.674]]}}, "structure_relaxed_by_dft": {"cubic_cell_side_angstrom": 11.575, "positions_angstrom": {"Al": [[7.098, 10.628, 1.339], [2.975, 7.434, 10.922], [2.841, 10.161, 0.457], [3.135, 4.664, 1.324], [4.215, 11.355, 2.716], [6.459, 6.96, 5.258], [0.472, 1.188, 5.961], [5.318, 9.704, 10.281], [10.233, 11.555, 0.913], [0.32, 9.095, 10.493], [8.782, 7.08, 7.108], [0.03, 3.097, 7.706], [10.53, 3.802, 4.557], [8.194, 5.075, 5.692], [3.739, 1.111, 5.472], [8.986, 4.303, 8.738], [10.162, 11.023, 4.157], [6.78, 9.146, 7.444], [5.41, 0.204, 8.034], [2.763, 1.717, 8.223]], "La": [[11.197, 7.762, 4.998], [2.955, 4.347, 9.876], [4.793, 6.933, 8.211], [1.15, 1.694, 2.133], [6.75, 10.693, 4.688], [5.689, 3.242, 7.495], [1.935, 10.433, 7.063], [3.437, 7.663, 4.69], [10.428, 3.809, 11.525], [0.548, 9.242, 2.017], [0.756, 6.786, 8.149], [0.665, 5.578, 2.48], [4.404, 1.395, 0.008], [9.953, 9.986, 7.854], [8.361, 2.128, 2.365], [6.646, 4.631, 11.518], [8.628, 7.662, 10.563], [8.808, 1.389, 6.475], [5.267, 7.99, 1.468], [8.555, 7.514, 2.787], [0.481, 0.685, 10.101], [8.054, 1.191, 10.218], [5.224, 4.271, 3.752], [2.294, 4.088, 5.692]], "N": [[2.906, 4.713, 3.164], [11.205, 11.096, 5.776], [3.733, 0.499, 7.263], [1.004, 1.468, 7.766], [5.728, 10.079, 8.585], [8.343, 6.885, 5.236], [8.268, 3.029, 0.011], [2.672, 6.615, 9.338], [3.583, 9.714, 2.118], [7.791, 7.902, 8.379], [11.082, 2.749, 5.935], [1.787, 8.707, 11.496], [5.645, 8.315, 6.153], [8.62, 0.479, 4.292], [8.452, 0.116, 0.875], [10.919, 1.612, 0.319]], "O": [[5.837, 0.127, 1.991], [7.923, 3.016, 8.235], [4.039, 10.747, 10.889], [11.038, 11.45, 2.58], [7.11, 9.332, 2.599], [3.409, 6.318, 0.688], [8.746, 3.749, 4.747], [3.531, 5.957, 6.172], [10.887, 7.809, 9.878], [0.692, 10.02, 8.99], [1.018, 4.555, 7.775], [7.338, 6.779, 0.844], [6.418, 5.157, 5.9], [8.011, 10.175, 6.616], [6.588, 9.635, 11.524], [4.644, 8.077, 10.611], [1.417, 7.655, 3.495], [5.279, 4.911, 9.252], [10.821, 3.457, 2.819], [5.686, 1.38, 9.426], [1.516, 4.139, 0.651], [9.033, 5.298, 7.269], [1.683, 8.289, 6.325], [11.412, 5.367, 4.71], [1.993, 1.323, 5.022], [9.689, 0.439, 8.756], [10.834, 10.142, 11.509], [4.413, 2.745, 5.328], [4.3, 3.749, 0.356], [4.435, 11.417, 4.476], [2.647, 1.85, 10.002], [5.658, 6.779, 3.662], [10.63, 7.205, 1.836], [3.417, 1.275, 2.182], [3.38, 3.307, 7.822], [10.518, 3.432, 9.083], [1.671, 11.482, 0.593], [8.764, 5.388, 10.108], [6.673, 3.724, 2.204], [10.388, 7.777, 7.099], [6.479, 0.933, 6.748], [10.039, 9.281, 3.703]]}}, "run_times": ["melt and quench on the learned potential PET-MAD-S 1.6 (with VASP's single points, to correct its pressure), 6 runs (102 to 104 atoms): 7,485 to 7,653 s each on 4 vCPUs (AMD EPYC).", "r²SCAN+rVV10 relaxation in VASP, 6 runs (102 to 104 atoms): 748 to 1,532 s each on 16 vCPUs (AMD EPYC).", "r²SCAN response to a field in VASP, 4 runs (102 to 104 atoms): 1,927 to 4,958 s each on 16 vCPUs (AMD EPYC, Intel Xeon).", "r²SCAN+rVV10 force constants in VASP, 4 runs (102 to 104 atoms): 921 to 1,756 s each on 16 vCPUs (AMD EPYC).", "r²SCAN+rVV10 elastic constants in VASP, 6 runs (102 to 104 atoms): 1,694 to 3,883 s each on 16 vCPUs (AMD EPYC).", "HSE06 levels in VASP, 4 runs (102 to 104 atoms): 271 to 539 s each on 16 vCPUs (AMD EPYC, Intel Xeon).", "r²SCAN optical spectrum in VASP, 4 runs (102 to 104 atoms): 911 to 1,494 s each on 16 vCPUs (AMD EPYC, Intel Xeon)."]}